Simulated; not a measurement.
{"formula": "MoSeS", "space_group": "P-3m1", "property": "one free layer's structure and bands, and the energy to peel it off the crystal", "method": {"name": "r²SCAN+rVV10", "program": "dft", "known_error": "In our tests its exfoliation energies lay within the wide scatter of measurements for three crystals and 35% under the one measurement for a fourth, the gaps of 11 monolayers were on average a fifth narrower than tunnelling spectra give on a substrate (which itself narrows them), and the ionisation energies of three dichalcogenides were within 0.15 eV of the usual values on a substrate, so that with the narrow gaps their affinities came out 0.4 to 0.6 eV too large, while wide-gap BN's ionisation energy was 1.5 eV too small."}, "notes": ["The layer is polar, so its ionisation energies and affinities are for its lower face and then its upper one, by the heights in its structure.", "The layer's values leave out spin–orbit coupling.", "The shortest contact between the crystal's layers is S–S.", "The layer was relaxed with about 14 Å of vacuum between its images, keeping its symmetry, and wasn't tested for distortions or unstable vibrations. Its cell is converged to about 0.3% by its stress, with any steps made between relaxations in fixed cells.", "The space group and the ground state are the bulk crystal's, as are the sizes of the errors in the later notes, though their warnings about the method hold for the layer too."], "caution": "Some of these results are doubtful; see the notes after them.", "structure": {"free_layer": {"layer_group_in_its_standard_setting": "p3m1", "cell": {"a": 3.241, "b": 3.241, "gamma": 120.0}, "columns": ["element", "x", "y", "height_Å"], "atoms": [["Mo", 0.3333, 0.6667, -0.084], ["Se", 0.0, 0.0, 1.605], ["S", 0.0, 0.0, -1.605]], "relaxed_in": "r²SCAN+rVV10"}, "bulk_crystal": {"cell": {"a": 3.241, "c": 12.871}, "sites": [["Mo", "2c", 0, 0, 0.2375], ["Se", "2d", "1/3", "2/3", 0.3688], ["S", "2d", "1/3", "2/3", 0.1193]], "relaxed_in": "r²SCAN+rVV10", "starting_structure": "a calculated one from the Materials Project"}}, "values": {"exfoliation_energy_meV_per_Å2": 21.0, "exfoliation_energy_meV_per_atom": 64, "exfoliation_energy_from_a_better_stacking_meV_per_Å2": 22.9, "layer_band_gap_eV": 1.63, "layer_gap_is_direct": null, "layer_least_direct_gap_eV": 1.68, "layer_least_direct_gap_at": "K", "layer_ionisation_energy_eV": [6.24, 5.5], "layer_electron_affinity_eV": [4.61, 3.87], "layer_step_in_vacuum_level_eV": 0.74, "layer_magnetic_order": "none", "layer_thickness_between_outermost_nuclei_Å": 3.21, "layer_strain_when_freed_percent": 0.0, "layer_spacing_in_the_crystal_Å": 6.44, "shortest_contact_between_layers_Å": 3.6}, "ground_state": {"method": "r²SCAN+rVV10", "program": "dft", "energy_above_hull_meV_per_atom": 16, "magnetic_order": "none"}, "notes_on_the_results": {"notes": ["By an estimate from runs of rigid layers, the crystal would gain 1.8 meV/Å² by sliding its layers to another stacking.", "The layer's gap comes out indirect, with its valence top at Γ and its conduction bottom at K, but by under 0.1 eV, too little for the method to settle.", "The layer's gap in HSE06 isn't given, since that is set up only for a layer with a gap of its own whose two faces' vacuum levels differ by under 0.5 eV.", "The remaining notes are on the crystal's structure and ground state.", "At its size, the gap in r²SCAN+rVV10 is typically 20 to 40% too narrow, by our tests, and can be under half the real one."]}, "run_times": {"this_property": ["r²SCAN+rVV10 single point, 10 runs: from 5 s (3 atoms, 100 k-points, cell with vacuum) to 12 s (6 atoms, 300 k-points) on 4 vCPUs (AMD EPYC), summing to 73 s.", "r²SCAN+rVV10 relaxation in a fixed cell, 2 runs (3 atoms, 100 k-points, cell with vacuum, 4 steps): 6 to 11 s each on 4 vCPUs.", "r²SCAN+rVV10 single point with band energies, 2 runs (3 atoms, 49 k-points, cell with vacuum): 6 s (bands at 16 k-points) and 24 s (bands at 72 k-points) on 4 vCPUs.", "Together these used 8.0 vCPU-minutes."]}}